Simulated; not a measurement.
{"formula": "Sr3CuMnO6", "space_group": "C2/c", "property": "band gap and magnetic moments under pressure", "method": {"name": "r²SCAN+U (U = 1.7 eV on Mn), from cells of slightly less and more volume with the shape and atoms relaxed, at 0 K", "program": "dft", "known_error": "In our tests of r²SCAN on nine mostly stiff crystals without moments, the gap's dE/d ln V was on average 1.0 eV from the measured one and its dE/dP 7 meV per GPa, though a soft crystal's error per GPa can be many times that, and those tests say nothing of a magnet's slopes."}, "notes": ["The remaining notes are on the crystal's structure and ground state.", "r²SCAN binds monovalent Cu in oxides too weakly against divalent Cu and the metal, by about 0.1 eV for each Cu atom in our test against measurement. So it makes Cu₂O unstable against CuO and Cu, though the real one is stable.", "r²SCAN+U can choose the wrong magnetic order, or give one to a crystal that really has none."], "caution": "Some of these results are doubtful; see the notes after them.", "values": {"gap_slope_with_pressure_meV_per_GPa": 0.1, "gap_slope_with_log_volume_eV": -0.02, "least_direct_gap_slope_with_log_volume_eV": -0.45, "log_moment_slope_with_log_volume": 0.29, "hydrostatic_bulk_modulus_GPa": 111}, "structure": {"cell": {"a": 9.092, "b": 9.65, "c": 6.635, "beta": 93.45}, "sites": [["Sr", "4e", 0, 0.1018, 0.25], ["Sr", "8f", 0.1843, 0.4262, 0.38], ["Cu", "4e", 0, 0.7009, 0.25], ["Mn", "4c", 0.25, 0.25, 0], ["O", "8f", 0.0622, 0.3356, 0.0393], ["O", "8f", 0.1478, 0.0821, 0.9278], ["O", "8f", 0.2166, 0.3118, 0.7233]], "relaxed_in": "r²SCAN+U (U = 1.7 eV on Mn)", "starting_structure": "a calculated one from the Open Quantum Materials Database"}, "ground_state": {"method": "r²SCAN+U", "program": "dft", "energy_above_hull_meV_per_atom": 16, "band_gap_eV": 1.57, "magnetic_order": "antiferromagnetic"}, "notes_on_the_results": {"notes": ["With 2% less and more volume (steps of 0.02 in ln V), and the shape and atoms relaxed, in the same magnetic order, the pressure changes by +2.33 and −2.13 GPa, which is a bulk modulus of 111 GPa. Each 1% of volume changes a by 0.33%, b by 0.37% and c by 0.30%, and the angles too.", "The r²SCAN+U gap changes by 0 meV when squeezed and by −1 meV when stretched, so dE/d ln V is −0.02 eV and dE/dP is 0.1 meV per GPa.", "The least direct gap changes by +9 meV when squeezed and by −9 meV when stretched, so its dE/d ln V is −0.45 eV and its dE/dP is 4.0 meV per GPa.", "The integral of the spin density's size, which is 0.40 μB per atom, changes by −0.58% when squeezed and by +0.60% when stretched, so d ln m/d ln V is 0.29.", "A slope of under 1 eV in the volume is within the method's error, so even its sign is unsure.", "The remaining notes are on the crystal's structure and ground state.", "The crystal has moments on Cu, which has no U, and in our tests on such compounds the gap in r²SCAN+U was typically a third of HSE06's."]}, "run_times": {"this_property": ["r²SCAN+U relaxation in a fixed cell, 7 runs (22 atoms, 128 k-points, spin-polarised): from 76 s (3 steps) to 3.0 min (4 steps) on 16 vCPUs (AMD EPYC), summing to 15 min.", "r²SCAN+U single point with band energies, 3 runs (22 atoms, 128 k-points, bands at 103 k-points, spin-polarised): 83 to 84 s each on 16 vCPUs (AMD EPYC), summing to 4.2 min.", "Together these used 5.0 vCPU-hours."]}}